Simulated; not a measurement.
{"material": "amorphous B₀.₆Y₀.₄O₁.₅ on 4H-SiC", "family": "amorphous insulators on GaN and silicon carbide", "design": {"channel": "4H-SiC", "host": "B", "guest": "Y", "share": 0.4, "nitrogen": 0}, "what": "one periodic stack of amorphous B₀.₆Y₀.₄O₁.₅ and 4H-SiC(0001), with two interfaces", "formula": "Y17B25C120H24O75Si120", "method": "Quenched from the melt with the learned potential PET-MAD, and partly relaxed in r²SCAN with the channel's inner planes held. The barriers use this stack's line-up, HSE06 edges for the channel, and dielectric-dependent PBE0 edges for the vibrating glass. The channel is two mirrored halves, whose backs are capped with hydrogen and face each other across a gap.", "check_against_measurements": {"summary": "Barriers for holes were compared with 18 photoemission values from three groups, mostly of simple oxides on GaN. A change of insulator within one group's values was 0.63 eV off, against 1.03 eV for predicting no change, but among the metal oxides alone it was hardly better than predicting no change. Barriers for electrons failed the same check (1.6 eV off, no better than no change), and oxynitrides, the interface's own dipole and the other properties are unchecked.", "properties": {"barrier for holes": {"bar": "missed, with an error in a change of 0.63 eV, where 0.5 was allowed and predicting no change gives 1.03", "least_change_taken_as_resolved": "0.65 eV"}}, "failed": {"barrier for electrons": "an error in a change of 1.63 eV, against a bar of 0.50 and 1.60 for predicting no change"}}, "known_limit": "Against 12 measured cases on GaN and SiC, ten of this method's conduction edges were within about 0.8 eV, as often high as low. MgO's was about 3 eV too low, and that of an oxide of Al and Ti 1.5 eV too high. So a change in the barrier for electrons between insulators was no better than predicting none.", "caveats": ["By our own rule, a cell is partly crystallised if its cations' strongest Bragg peak is over half a perfect crystal's. Glassy ones have 0.15 to 0.4 of it, and some lie between.", "The hybrid's gaps of these glasses can miss those of real films by about 2 eV either way. Silica's is 9.9 eV against a measured 8.9 (Afanas'ev and Stesmans, 2000), and MgO's barriers on GaN are 2.3 eV for holes and 0.1 for electrons, against a measured 1.2 and 2.8 (Supardan and colleagues, 2019)."], "quench_ps": 13.8, "partly_crystallised": false, "strongest_bragg_peak_of_the_cations": 0.196, "barriers_ev": {"electrons": 1.604, "holes": 3.008}, "r2scan_gap_at_one_k_point_ev": 2.871, "largest_force_left_ev_angstrom": 0.064, "structure_from_learned_potential": {"lattice_angstrom": [[9.228, 5.328, 0.0], [-9.228, 5.328, 0.0], [0.0, 0.0, 44.227]], "sites_fractional": [["Si", 0.9959, 0.506, 0.6222], ["Si", 0.1675, 0.841, 0.6193], ["Si", 0.0039, 0.0024, 0.6195], ["Si", 0.165, 0.3363, 0.6203], ["Si", 0.333, 0.6675, 0.6207], ["Si", 0.3293, 0.1656, 0.6189], ["Si", 0.501, 0.5041, 0.6162], ["Si", 0.6645, 0.8282, 0.6195], ["Si", 0.5007, 0.002, 0.6208], ["Si", 0.6627, 0.3346, 0.6196], ["Si", 0.8276, 0.6665, 0.6182], ["Si", 0.8321, 0.1664, 0.621], ["C", 0.1653, 0.6705, 0.6072], ["C", 0.3343, 0.0028, 0.6051], ["C", 0.1655, 0.1696, 0.6051], ["C", 0.331, 0.5005, 0.6053], ["C", 0.501, 0.8344, 0.6059], ["C", 0.4952, 0.3322, 0.6052], ["C", 0.6659, 0.6684, 0.6027], ["C", 0.8336, 0.9989, 0.6071], ["C", 0.667, 0.1685, 0.6059], ["C", 0.8304, 0.5011, 0.6054], ["C", 0.9981, 0.8339, 0.6053], ["C", 0.9982, 0.3373, 0.607], ["Si", 0.1662, 0.6673, 0.5635], ["Si", 0.3338, 0.0003, 0.5626], ["Si", 0.1664, 0.1674, 0.5625], ["Si", 0.3324, 0.5, 0.5626], ["Si", 0.5002, 0.8335, 0.5632], ["Si", 0.4989, 0.3324, 0.5624], ["Si", 0.6667, 0.6674, 0.5614], ["Si", 0.8332, 0.9997, 0.5633], ["Si", 0.667, 0.1669, 0.5632], ["Si", 0.8331, 0.4999, 0.5629], ["Si", 0.9996, 0.8333, 0.5625], ["Si", 0.9995, 0.3344, 0.5636], ["C", 0.1667, 0.5, 0.5486], ["C", 0.3333, 0.8333, 0.5486], ["C", 0.1667, 1.0, 0.5486], ["C", 0.3333, 0.3333, 0.5486], ["C", 0.5, 0.6667, 0.5486], ["C", 0.5, 0.1667, 0.5486], ["C", 0.6667, 0.5, 0.5486], ["C", 0.8333, 0.8333, 0.5486], ["C", 0.6667, 1.0, 0.5486], ["C", 0.8333, 0.3333, 0.5486], ["C", 0.0, 0.6667, 0.5486], ["C", 0.0, 0.1667, 0.5486], ["Si", 0.1667, 0.5, 0.5058], ["Si", 0.3333, 0.8333, 0.5058], ["Si", 0.1667, 1.0, 0.5058], ["Si", 0.3333, 0.3333, 0.5058], ["Si", 0.5, 0.6667, 0.5058], ["Si", 0.5, 0.1667, 0.5058], ["Si", 0.6667, 0.5, 0.5058], ["Si", 0.8333, 0.8333, 0.5058], ["Si", 0.6667, 1.0, 0.5058], ["Si", 0.8333, 0.3333, 0.5058], ["Si", 0.0, 0.6667, 0.5058], ["Si", 0.0, 0.1667, 0.5058], ["C", 0.1667, 0.6667, 0.4915], ["C", 0.3333, 0.0, 0.4915], ["C", 0.1667, 0.1667, 0.4915], ["C", 0.3333, 0.5, 0.4915], ["C", 0.5, 0.8333, 0.4915], ["C", 0.5, 0.3333, 0.4915], ["C", 0.6667, 0.6667, 0.4915], ["C", 0.8333, 0.0, 0.4915], ["C", 0.6667, 0.1667, 0.4915], ["C", 0.8333, 0.5, 0.4915], ["C", 0.0, 0.8333, 0.4915], ["C", 0.0, 0.3333, 0.4915], ["Si", 0.1667, 0.6667, 0.4488], ["Si", 0.3333, 0.0, 0.4488], ["Si", 0.1667, 0.1667, 0.4488], ["Si", 0.3333, 0.5, 0.4488], ["Si", 0.5, 0.8333, 0.4488], ["Si", 0.5, 0.3333, 0.4488], ["Si", 0.6667, 0.6667, 0.4488], ["Si", 0.8333, 0.0, 0.4488], ["Si", 0.6667, 0.1667, 0.4488], ["Si", 0.8333, 0.5, 0.4488], ["Si", 0.0, 0.8333, 0.4488], ["Si", 0.0, 0.3333, 0.4488], ["C", 1.0, 0.5, 0.4347], ["C", 0.1667, 0.8333, 0.4347], ["C", 0.0, 0.0, 0.4347], ["C", 0.1667, 0.3333, 0.4347], ["C", 0.3333, 0.6667, 0.4347], ["C", 0.3333, 0.1667, 0.4347], ["C", 0.5, 0.5, 0.4347], ["C", 0.6667, 0.8333, 0.4347], ["C", 0.5, 1.0, 0.4347], ["C", 0.6667, 0.3333, 0.4347], ["C", 0.8333, 0.6667, 0.4347], ["C", 0.8333, 0.1667, 0.4347], ["Si", 1.0, 0.5, 0.3919], ["Si", 0.1667, 0.8333, 0.3919], ["Si", 0.0, 0.0, 0.3919], ["Si", 0.1667, 0.3333, 0.3919], ["Si", 0.3333, 0.6667, 0.3919], ["Si", 0.3333, 0.1667, 0.3919], ["Si", 0.5, 0.5, 0.3919], ["Si", 0.6667, 0.8333, 0.3919], ["Si", 0.5, 1.0, 0.3919], ["Si", 0.6667, 0.3333, 0.3919], ["Si", 0.8333, 0.6667, 0.3919], ["Si", 0.8333, 0.1667, 0.3919], ["C", 0.1667, 0.6667, 0.3776], ["C", 0.3333, 0.0, 0.3776], ["C", 0.1667, 0.1667, 0.3776], ["C", 0.3333, 0.5, 0.3776], ["C", 0.5, 0.8333, 0.3776], ["C", 0.5, 0.3333, 0.3776], ["C", 0.6667, 0.6667, 0.3776], ["C", 0.8333, 0.0, 0.3776], ["C", 0.6667, 0.1667, 0.3776], ["C", 0.8333, 0.5, 0.3776], ["C", 0.0, 0.8333, 0.3776], ["C", 0.0, 0.3333, 0.3776], ["H", 0.1667, 0.6667, 0.3534], ["H", 0.3333, 0.0, 0.3534], ["H", 0.1667, 0.1667, 0.3534], ["H", 0.3333, 0.5, 0.3534], ["H", 0.5, 0.8333, 0.3534], ["H", 0.5, 0.3333, 0.3534], ["H", 0.6667, 0.6667, 0.3534], ["H", 0.8333, 0.0, 0.3534], ["H", 0.6667, 0.1667, 0.3534], ["H", 0.8333, 0.5, 0.3534], ["H", 0.0, 0.8333, 0.3534], ["H", 0.0, 0.3333, 0.3534], ["Si", 0.9963, 0.4942, 0.9986], ["Si", 0.1684, 0.8324, 0.9983], ["Si", 0.0071, 0.0086, 0.0011], ["Si", 0.1669, 0.3292, 0.0011], ["Si", 0.3379, 0.6646, 0.9971], ["Si", 0.3341, 0.1651, 1.0], ["Si", 0.5005, 0.4972, 0.0027], ["Si", 0.6687, 0.8331, 0.0001], ["Si", 0.5017, 0.9997, 0.9986], ["Si", 0.6627, 0.3381, 0.0012], ["Si", 0.8354, 0.6768, 0.9996], ["Si", 0.8346, 0.1715, 0.0013], ["C", 0.1667, 0.6624, 0.0117], ["C", 0.3352, 0.9984, 0.014], ["C", 0.1709, 0.1681, 0.016], ["C", 0.3332, 0.4984, 0.0139], ["C", 0.5021, 0.8333, 0.0132], ["C", 0.4979, 0.3318, 0.0161], ["C", 0.6668, 0.6678, 0.0149], ["C", 0.8338, 0.0022, 0.0137], ["C", 0.6668, 0.1705, 0.0137], ["C", 0.8344, 0.5056, 0.0129], ["C", 0.003, 0.8378, 0.0138], ["C", 0.0012, 0.3338, 0.015], ["Si", 0.1669, 0.6658, 0.0556], ["Si", 0.3336, 0.9995, 0.0564], ["Si", 0.1677, 0.1667, 0.0576], ["Si", 0.333, 0.4999, 0.0568], ["Si", 0.4999, 0.8331, 0.0563], ["Si", 0.4992, 0.3325, 0.0578], ["Si", 0.6669, 0.6672, 0.0573], ["Si", 0.8331, 0.0003, 0.0569], ["Si", 0.6661, 0.1671, 0.0568], ["Si", 0.834, 0.5016, 0.0564], ["Si", 0.001, 0.8342, 0.0566], ["Si", 0.0004, 0.3337, 0.0572], ["C", 0.1667, 0.5, 0.071], ["C", 0.3333, 0.8333, 0.071], ["C", 0.1667, 1.0, 0.071], ["C", 0.3333, 0.3333, 0.071], ["C", 0.5, 0.6667, 0.071], ["C", 0.5, 0.1667, 0.071], ["C", 0.6667, 0.5, 0.071], ["C", 0.8333, 0.8333, 0.071], ["C", 0.6667, 1.0, 0.071], ["C", 0.8333, 0.3333, 0.071], ["C", 0.0, 0.6667, 0.071], ["C", 0.0, 0.1667, 0.071], ["Si", 0.1667, 0.5, 0.1139], ["Si", 0.3333, 0.8333, 0.1139], ["Si", 0.1667, 1.0, 0.1139], ["Si", 0.3333, 0.3333, 0.1139], ["Si", 0.5, 0.6667, 0.1139], ["Si", 0.5, 0.1667, 0.1139], ["Si", 0.6667, 0.5, 0.1139], ["Si", 0.8333, 0.8333, 0.1139], ["Si", 0.6667, 1.0, 0.1139], ["Si", 0.8333, 0.3333, 0.1139], ["Si", 0.0, 0.6667, 0.1139], ["Si", 0.0, 0.1667, 0.1139], ["C", 0.1667, 0.6667, 0.1281], ["C", 0.3333, 0.0, 0.1281], ["C", 0.1667, 0.1667, 0.1281], ["C", 0.3333, 0.5, 0.1281], ["C", 0.5, 0.8333, 0.1281], ["C", 0.5, 0.3333, 0.1281], ["C", 0.6667, 0.6667, 0.1281], ["C", 0.8333, 0.0, 0.1281], ["C", 0.6667, 0.1667, 0.1281], ["C", 0.8333, 0.5, 0.1281], ["C", 0.0, 0.8333, 0.1281], ["C", 0.0, 0.3333, 0.1281], ["Si", 0.1667, 0.6667, 0.1708], ["Si", 0.3333, 0.0, 0.1708], ["Si", 0.1667, 0.1667, 0.1708], ["Si", 0.3333, 0.5, 0.1708], ["Si", 0.5, 0.8333, 0.1708], ["Si", 0.5, 0.3333, 0.1708], ["Si", 0.6667, 0.6667, 0.1708], ["Si", 0.8333, 0.0, 0.1708], ["Si", 0.6667, 0.1667, 0.1708], ["Si", 0.8333, 0.5, 0.1708], ["Si", 0.0, 0.8333, 0.1708], ["Si", 0.0, 0.3333, 0.1708], ["C", 1.0, 0.5, 0.1849], ["C", 0.1667, 0.8333, 0.1849], ["C", 0.0, 0.0, 0.1849], ["C", 0.1667, 0.3333, 0.1849], ["C", 0.3333, 0.6667, 0.1849], ["C", 0.3333, 0.1667, 0.1849], ["C", 0.5, 0.5, 0.1849], ["C", 0.6667, 0.8333, 0.1849], ["C", 0.5, 1.0, 0.1849], ["C", 0.6667, 0.3333, 0.1849], ["C", 0.8333, 0.6667, 0.1849], ["C", 0.8333, 0.1667, 0.1849], ["Si", 1.0, 0.5, 0.2277], ["Si", 0.1667, 0.8333, 0.2277], ["Si", 0.0, 0.0, 0.2277], ["Si", 0.1667, 0.3333, 0.2277], ["Si", 0.3333, 0.6667, 0.2277], ["Si", 0.3333, 0.1667, 0.2277], ["Si", 0.5, 0.5, 0.2277], ["Si", 0.6667, 0.8333, 0.2277], ["Si", 0.5, 1.0, 0.2277], ["Si", 0.6667, 0.3333, 0.2277], ["Si", 0.8333, 0.6667, 0.2277], ["Si", 0.8333, 0.1667, 0.2277], ["C", 0.1667, 0.6667, 0.242], ["C", 0.3333, 0.0, 0.242], ["C", 0.1667, 0.1667, 0.242], ["C", 0.3333, 0.5, 0.242], ["C", 0.5, 0.8333, 0.242], ["C", 0.5, 0.3333, 0.242], ["C", 0.6667, 0.6667, 0.242], ["C", 0.8333, 0.0, 0.242], ["C", 0.6667, 0.1667, 0.242], ["C", 0.8333, 0.5, 0.242], ["C", 0.0, 0.8333, 0.242], ["C", 0.0, 0.3333, 0.242], ["H", 0.1667, 0.6667, 0.2662], ["H", 0.3333, 0.0, 0.2662], ["H", 0.1667, 0.1667, 0.2662], ["H", 0.3333, 0.5, 0.2662], ["H", 0.5, 0.8333, 0.2662], ["H", 0.5, 0.3333, 0.2662], ["H", 0.6667, 0.6667, 0.2662], ["H", 0.8333, 0.0, 0.2662], ["H", 0.6667, 0.1667, 0.2662], ["H", 0.8333, 0.5, 0.2662], ["H", 0.0, 0.8333, 0.2662], ["H", 0.0, 0.3333, 0.2662], ["O", 0.1633, 0.8765, 0.6562], ["Y", 0.4716, 0.831, 0.6873], ["O", 0.0505, 0.1707, 0.9197], ["O", 0.5265, 0.8262, 0.8993], ["O", 0.8691, 0.8189, 0.7084], ["O", 0.0818, 0.4882, 0.8816], ["O", 0.3155, 0.5344, 0.8936], ["O", 0.6496, 0.3368, 0.6561], ["O", 0.9396, 0.3911, 0.7735], ["O", 0.4923, 0.6022, 0.8317], ["O", 0.7016, 0.0379, 0.8073], ["O", 0.8652, 0.2976, 0.8611], ["O", 0.5241, 0.0949, 0.9048], ["B", 0.8723, 0.3239, 0.9478], ["O", 0.2731, 0.7329, 0.8861], ["Y", 0.0121, 0.0075, 0.8879], ["O", 0.613, 0.292, 0.7123], ["O", 0.6619, 0.7945, 0.6573], ["B", 0.8619, 0.5698, 0.8396], ["O", 0.0674, 0.1084, 0.7321], ["O", 0.1512, 0.3044, 0.9645], ["Y", 0.6517, 0.8609, 0.8425], ["O", 0.3547, 0.433, 0.7735], ["O", 0.4982, 0.9984, 0.657], ["B", 0.7323, 0.723, 0.7185], ["B", 0.7961, 0.801, 0.9473], ["B", 0.6645, 0.6554, 0.6656], ["Y", 0.3227, 0.0019, 0.9336], ["O", 0.8019, 0.6682, 0.6551], ["O", 0.8074, 0.2978, 0.9207], ["O", 0.1746, 0.0001, 0.7008], ["B", 0.525, 0.5489, 0.8553], ["B", 0.2263, 0.5843, 0.8876], ["O", 0.4554, 0.8858, 0.8525], ["B", 0.8362, 0.5453, 0.7441], ["O", 0.6853, 0.9921, 0.7125], ["O", 0.9652, 0.5263, 0.8391], ["Y", 0.0593, 0.6205, 0.7886], ["O", 0.8663, 0.1492, 0.7675], ["B", 0.3727, 0.0777, 0.758], ["O", 0.3378, 0.1683, 0.9636], ["Y", 0.5984, 0.9541, 0.758], ["O", 0.8369, 0.1905, 0.9636], ["B", 0.6142, 0.2949, 0.7444], ["O", 0.0161, 0.0391, 0.9646], ["O", 0.1267, 0.0624, 0.836], ["Y", 0.1387, 0.3486, 0.75], ["B", 0.155, 0.0521, 0.729], ["O", 0.2302, 0.7423, 0.712], ["Y", 0.4757, 0.3532, 0.6884], ["O", 0.1971, 0.5919, 0.7558], ["B", 0.8985, 0.186, 0.864], ["O", 0.3635, 0.6565, 0.9614], ["O", 0.5322, 0.5258, 0.6528], ["B", 0.0769, 0.1596, 0.8275], ["O", 0.1702, 0.8336, 0.9623], ["O", 0.8569, 0.8164, 0.8566], ["O", 0.4751, 0.1912, 0.8473], ["O", 0.1674, 0.2794, 0.8061], ["B", 0.075, 0.1734, 0.949], ["O", 0.8337, 0.1584, 0.6577], ["O", 0.224, 0.0343, 0.7536], ["O", 0.7219, 0.7972, 0.8022], ["Y", 0.8904, 0.0348, 0.6953], ["B", 0.4224, 0.819, 0.88], ["O", 0.4977, 0.4096, 0.8603], ["B", 0.1734, 0.0149, 0.6682], ["O", 0.1689, 0.3353, 0.6572], ["O", 0.5156, 0.4893, 0.9653], ["O", 0.0375, 0.0137, 0.6571], ["O", 0.9383, 0.0657, 0.8103], ["B", 0.3105, 0.3445, 0.7978], ["O", 0.3365, 0.6633, 0.6567], ["Y", 0.2834, 0.9635, 0.8484], ["O", 0.9795, 0.5179, 0.6589], ["B", 0.5764, 0.4158, 0.9497], ["O", 0.5121, 0.0, 0.9619], ["O", 0.8035, 0.5733, 0.8678], ["O", 0.6951, 0.2183, 0.7553], ["O", 0.4313, 0.7551, 0.7362], ["Y", 0.8086, 0.3227, 0.6867], ["B", 0.8352, 0.0861, 0.7965], ["Y", 0.6029, 0.5799, 0.7844], ["O", 0.6463, 0.3544, 0.9644], ["O", 0.033, 0.2108, 0.8546], ["B", 0.1602, 0.3451, 0.688], ["O", 0.961, 0.4537, 0.962], ["B", 0.9776, 0.4398, 0.8614], ["O", 0.9336, 0.6742, 0.758], ["Y", 0.0256, 0.722, 0.6949], ["O", 0.5709, 0.426, 0.9197], ["O", 0.0294, 0.3097, 0.7027], ["Y", 0.6764, 0.0395, 0.9243], ["Y", 0.6387, 0.308, 0.8894], ["O", 0.8797, 0.5144, 0.7174], ["O", 0.1965, 0.9754, 0.8916], ["O", 0.6379, 0.6185, 0.6972], ["B", 0.7691, 0.6857, 0.869], ["O", 0.2771, 0.3741, 0.7059], ["O", 0.4126, 0.3184, 0.8111], ["Y", 0.9534, 0.8604, 0.8059], ["O", 0.7989, 0.0561, 0.8754], ["O", 0.4668, 0.2252, 0.7549], ["B", 0.4536, 0.2993, 0.8391], ["O", 0.8309, 0.7092, 0.9628], ["Y", 0.4811, 0.6206, 0.9263], ["B", 0.2837, 0.6973, 0.7351], ["O", 0.6788, 0.7203, 0.7459], ["O", 0.822, 0.604, 0.8139], ["O", 0.1299, 0.8139, 0.8151], ["O", 0.6884, 0.8303, 0.9617], ["O", 0.6277, 0.6498, 0.8767], ["O", 0.4129, 0.9815, 0.7653], ["B", 0.8297, 0.2632, 0.7659], ["O", 0.6981, 0.4516, 0.7562], ["O", 0.3066, 0.148, 0.6571], ["O", 0.8253, 0.8418, 0.9187]]}, "structure_after_r2scan": {"lattice_angstrom": [[9.228, 5.328, 0.0], [-9.228, 5.328, 0.0], [0.0, 0.0, 44.227]], "sites_fractional": [["Si", 0.9979, 0.508, 0.6216], ["Si", 0.1686, 0.8414, 0.6188], ["Si", 0.0049, 0.0028, 0.6191], ["Si", 0.1664, 0.3365, 0.62], ["Si", 0.3334, 0.6669, 0.6205], ["Si", 0.3303, 0.1661, 0.6184], ["Si", 0.5015, 0.5042, 0.6164], ["Si", 0.6653, 0.8289, 0.6194], ["Si", 0.5005, 0.0016, 0.6206], ["Si", 0.6641, 0.3344, 0.6196], ["Si", 0.8284, 0.6666, 0.6182], ["Si", 0.8328, 0.1674, 0.6209], ["C", 0.1669, 0.6714, 0.6069], ["C", 0.3351, 0.0033, 0.6048], ["C", 0.1663, 0.1699, 0.6049], ["C", 0.3321, 0.5005, 0.6051], ["C", 0.5014, 0.8344, 0.6059], ["C", 0.4968, 0.333, 0.6054], ["C", 0.6665, 0.6686, 0.6029], ["C", 0.8342, 0.9996, 0.6072], ["C", 0.6672, 0.1683, 0.606], ["C", 0.831, 0.5014, 0.6053], ["C", 0.9984, 0.8337, 0.6052], ["C", 0.9995, 0.338, 0.6071], ["Si", 0.1665, 0.6675, 0.5634], ["Si", 0.334, 0.0004, 0.5625], ["Si", 0.1666, 0.1674, 0.5624], ["Si", 0.3327, 0.5, 0.5626], ["Si", 0.5005, 0.8335, 0.5631], ["Si", 0.499, 0.3325, 0.5625], ["Si", 0.6667, 0.6673, 0.5615], ["Si", 0.8333, 0.9997, 0.5632], ["Si", 0.667, 0.1669, 0.5632], ["Si", 0.8331, 0.4999, 0.5628], ["Si", 0.9994, 0.833, 0.5625], ["Si", 0.9997, 0.3346, 0.5636], ["C", 0.1667, 0.5, 0.5486], ["C", 0.3333, 0.8333, 0.5486], ["C", 0.1667, 1.0, 0.5486], ["C", 0.3333, 0.3333, 0.5486], ["C", 0.5, 0.6667, 0.5486], ["C", 0.5, 0.1667, 0.5486], ["C", 0.6667, 0.5, 0.5486], ["C", 0.8333, 0.8333, 0.5486], ["C", 0.6667, 1.0, 0.5486], ["C", 0.8333, 0.3333, 0.5486], ["C", 0.0, 0.6667, 0.5486], ["C", 0.0, 0.1667, 0.5486], ["Si", 0.1667, 0.5, 0.5058], ["Si", 0.3333, 0.8333, 0.5058], ["Si", 0.1667, 1.0, 0.5058], ["Si", 0.3333, 0.3333, 0.5058], ["Si", 0.5, 0.6667, 0.5058], ["Si", 0.5, 0.1667, 0.5058], ["Si", 0.6667, 0.5, 0.5058], ["Si", 0.8333, 0.8333, 0.5058], ["Si", 0.6667, 1.0, 0.5058], ["Si", 0.8333, 0.3333, 0.5058], ["Si", 0.0, 0.6667, 0.5058], ["Si", 0.0, 0.1667, 0.5058], ["C", 0.1667, 0.6667, 0.4915], ["C", 0.3333, 0.0, 0.4915], ["C", 0.1667, 0.1667, 0.4915], ["C", 0.3333, 0.5, 0.4915], ["C", 0.5, 0.8333, 0.4915], ["C", 0.5, 0.3333, 0.4915], ["C", 0.6667, 0.6667, 0.4915], ["C", 0.8333, 0.0, 0.4915], ["C", 0.6667, 0.1667, 0.4915], ["C", 0.8333, 0.5, 0.4915], ["C", 0.0, 0.8333, 0.4915], ["C", 0.0, 0.3333, 0.4915], ["Si", 0.1667, 0.6667, 0.4488], ["Si", 0.3333, 0.0, 0.4488], ["Si", 0.1667, 0.1667, 0.4488], ["Si", 0.3333, 0.5, 0.4488], ["Si", 0.5, 0.8333, 0.4488], ["Si", 0.5, 0.3333, 0.4488], ["Si", 0.6667, 0.6667, 0.4488], ["Si", 0.8333, 0.0, 0.4488], ["Si", 0.6667, 0.1667, 0.4488], ["Si", 0.8333, 0.5, 0.4488], ["Si", 0.0, 0.8333, 0.4488], ["Si", 0.0, 0.3333, 0.4488], ["C", 1.0, 0.5, 0.4347], ["C", 0.1667, 0.8333, 0.4347], ["C", 0.0, 0.0, 0.4347], ["C", 0.1667, 0.3333, 0.4347], ["C", 0.3333, 0.6667, 0.4347], ["C", 0.3333, 0.1667, 0.4347], ["C", 0.5, 0.5, 0.4347], ["C", 0.6667, 0.8333, 0.4347], ["C", 0.5, 1.0, 0.4347], ["C", 0.6667, 0.3333, 0.4347], ["C", 0.8333, 0.6667, 0.4347], ["C", 0.8333, 0.1667, 0.4347], ["Si", 1.0, 0.5, 0.3919], ["Si", 0.1667, 0.8333, 0.3919], ["Si", 0.0, 0.0, 0.3919], ["Si", 0.1667, 0.3333, 0.3919], ["Si", 0.3333, 0.6667, 0.3919], ["Si", 0.3333, 0.1667, 0.3919], ["Si", 0.5, 0.5, 0.3919], ["Si", 0.6667, 0.8333, 0.3919], ["Si", 0.5, 1.0, 0.3919], ["Si", 0.6667, 0.3333, 0.3919], ["Si", 0.8333, 0.6667, 0.3919], ["Si", 0.8333, 0.1667, 0.3919], ["C", 0.1667, 0.6667, 0.3776], ["C", 0.3333, 0.0, 0.3776], ["C", 0.1667, 0.1667, 0.3776], ["C", 0.3333, 0.5, 0.3776], ["C", 0.5, 0.8333, 0.3776], ["C", 0.5, 0.3333, 0.3776], ["C", 0.6667, 0.6667, 0.3776], ["C", 0.8333, 0.0, 0.3776], ["C", 0.6667, 0.1667, 0.3776], ["C", 0.8333, 0.5, 0.3776], ["C", 0.0, 0.8333, 0.3776], ["C", 0.0, 0.3333, 0.3776], ["H", 0.1667, 0.6667, 0.3534], ["H", 0.3333, 0.0, 0.3534], ["H", 0.1667, 0.1667, 0.3534], ["H", 0.3333, 0.5, 0.3534], ["H", 0.5, 0.8333, 0.3534], ["H", 0.5, 0.3333, 0.3534], ["H", 0.6667, 0.6667, 0.3534], ["H", 0.8333, 0.0, 0.3534], ["H", 0.6667, 0.1667, 0.3534], ["H", 0.8333, 0.5, 0.3534], ["H", 0.0, 0.8333, 0.3534], ["H", 0.0, 0.3333, 0.3534], ["Si", 0.9941, 0.4905, 0.9983], ["Si", 0.1666, 0.8296, 0.9983], ["Si", 0.0057, 0.0053, 0.0014], ["Si", 0.1651, 0.3258, 0.0007], ["Si", 0.3372, 0.6617, 0.9971], ["Si", 0.3334, 0.1634, 0.0001], ["Si", 0.5004, 0.494, 0.0031], ["Si", 0.6674, 0.8307, 0.0008], ["Si", 0.5008, 0.997, 0.999], ["Si", 0.6623, 0.3343, 0.0016], ["Si", 0.8343, 0.6737, 0.9999], ["Si", 0.8334, 0.1676, 0.0013], ["C", 0.1655, 0.6596, 0.0113], ["C", 0.3342, 0.9961, 0.0138], ["C", 0.1698, 0.1658, 0.0159], ["C", 0.3323, 0.4952, 0.0136], ["C", 0.5007, 0.8308, 0.0133], ["C", 0.4976, 0.329, 0.0163], ["C", 0.6657, 0.6652, 0.0151], ["C", 0.833, 0.9995, 0.0139], ["C", 0.6662, 0.1673, 0.0138], ["C", 0.8337, 0.503, 0.0128], ["C", 0.0021, 0.8351, 0.0139], ["C", 0.0004, 0.3312, 0.0147], ["Si", 0.1665, 0.6649, 0.0555], ["Si", 0.3334, 0.9992, 0.0564], ["Si", 0.1676, 0.1665, 0.0575], ["Si", 0.3326, 0.499, 0.0567], ["Si", 0.4997, 0.8326, 0.0564], ["Si", 0.499, 0.3319, 0.0579], ["Si", 0.6666, 0.6667, 0.0574], ["Si", 0.833, 0.0, 0.057], ["Si", 0.6659, 0.1666, 0.0568], ["Si", 0.8339, 0.5013, 0.0564], ["Si", 0.0009, 0.8338, 0.0566], ["Si", 0.0004, 0.3334, 0.057], ["C", 0.1667, 0.5, 0.071], ["C", 0.3333, 0.8333, 0.071], ["C", 0.1667, 1.0, 0.071], ["C", 0.3333, 0.3333, 0.071], ["C", 0.5, 0.6667, 0.071], ["C", 0.5, 0.1667, 0.071], ["C", 0.6667, 0.5, 0.071], ["C", 0.8333, 0.8333, 0.071], ["C", 0.6667, 1.0, 0.071], ["C", 0.8333, 0.3333, 0.071], ["C", 0.0, 0.6667, 0.071], ["C", 0.0, 0.1667, 0.071], ["Si", 0.1667, 0.5, 0.1139], ["Si", 0.3333, 0.8333, 0.1139], ["Si", 0.1667, 1.0, 0.1139], ["Si", 0.3333, 0.3333, 0.1139], ["Si", 0.5, 0.6667, 0.1139], ["Si", 0.5, 0.1667, 0.1139], ["Si", 0.6667, 0.5, 0.1139], ["Si", 0.8333, 0.8333, 0.1139], ["Si", 0.6667, 1.0, 0.1139], ["Si", 0.8333, 0.3333, 0.1139], ["Si", 0.0, 0.6667, 0.1139], ["Si", 0.0, 0.1667, 0.1139], ["C", 0.1667, 0.6667, 0.1281], ["C", 0.3333, 0.0, 0.1281], ["C", 0.1667, 0.1667, 0.1281], ["C", 0.3333, 0.5, 0.1281], ["C", 0.5, 0.8333, 0.1281], ["C", 0.5, 0.3333, 0.1281], ["C", 0.6667, 0.6667, 0.1281], ["C", 0.8333, 0.0, 0.1281], ["C", 0.6667, 0.1667, 0.1281], ["C", 0.8333, 0.5, 0.1281], ["C", 0.0, 0.8333, 0.1281], ["C", 0.0, 0.3333, 0.1281], ["Si", 0.1667, 0.6667, 0.1708], ["Si", 0.3333, 0.0, 0.1708], ["Si", 0.1667, 0.1667, 0.1708], ["Si", 0.3333, 0.5, 0.1708], ["Si", 0.5, 0.8333, 0.1708], ["Si", 0.5, 0.3333, 0.1708], ["Si", 0.6667, 0.6667, 0.1708], ["Si", 0.8333, 0.0, 0.1708], ["Si", 0.6667, 0.1667, 0.1708], ["Si", 0.8333, 0.5, 0.1708], ["Si", 0.0, 0.8333, 0.1708], ["Si", 0.0, 0.3333, 0.1708], ["C", 1.0, 0.5, 0.1849], ["C", 0.1667, 0.8333, 0.1849], ["C", 0.0, 0.0, 0.1849], ["C", 0.1667, 0.3333, 0.1849], ["C", 0.3333, 0.6667, 0.1849], ["C", 0.3333, 0.1667, 0.1849], ["C", 0.5, 0.5, 0.1849], ["C", 0.6667, 0.8333, 0.1849], ["C", 0.5, 1.0, 0.1849], ["C", 0.6667, 0.3333, 0.1849], ["C", 0.8333, 0.6667, 0.1849], ["C", 0.8333, 0.1667, 0.1849], ["Si", 1.0, 0.5, 0.2277], ["Si", 0.1667, 0.8333, 0.2277], ["Si", 0.0, 0.0, 0.2277], ["Si", 0.1667, 0.3333, 0.2277], ["Si", 0.3333, 0.6667, 0.2277], ["Si", 0.3333, 0.1667, 0.2277], ["Si", 0.5, 0.5, 0.2277], ["Si", 0.6667, 0.8333, 0.2277], ["Si", 0.5, 1.0, 0.2277], ["Si", 0.6667, 0.3333, 0.2277], ["Si", 0.8333, 0.6667, 0.2277], ["Si", 0.8333, 0.1667, 0.2277], ["C", 0.1667, 0.6667, 0.242], ["C", 0.3333, 0.0, 0.242], ["C", 0.1667, 0.1667, 0.242], ["C", 0.3333, 0.5, 0.242], ["C", 0.5, 0.8333, 0.242], ["C", 0.5, 0.3333, 0.242], ["C", 0.6667, 0.6667, 0.242], ["C", 0.8333, 0.0, 0.242], ["C", 0.6667, 0.1667, 0.242], ["C", 0.8333, 0.5, 0.242], ["C", 0.0, 0.8333, 0.242], ["C", 0.0, 0.3333, 0.242], ["H", 0.1667, 0.6667, 0.2662], ["H", 0.3333, 0.0, 0.2662], ["H", 0.1667, 0.1667, 0.2662], ["H", 0.3333, 0.5, 0.2662], ["H", 0.5, 0.8333, 0.2662], ["H", 0.5, 0.3333, 0.2662], ["H", 0.6667, 0.6667, 0.2662], ["H", 0.8333, 0.0, 0.2662], ["H", 0.6667, 0.1667, 0.2662], ["H", 0.8333, 0.5, 0.2662], ["H", 0.0, 0.8333, 0.2662], ["H", 0.0, 0.3333, 0.2662], ["O", 0.167, 0.8789, 0.6558], ["Y", 0.4679, 0.8288, 0.6868], ["O", 0.0577, 0.1587, 0.9189], ["O", 0.518, 0.8047, 0.8987], ["O", 0.8696, 0.8146, 0.7096], ["O", 0.0881, 0.4289, 0.8835], ["O", 0.3285, 0.4995, 0.8956], ["O", 0.6544, 0.3365, 0.6563], ["O", 0.9496, 0.3811, 0.7743], ["O", 0.4571, 0.5793, 0.8366], ["O", 0.6848, 0.9834, 0.8038], ["O", 0.861, 0.2732, 0.8611], ["O", 0.5182, 0.0786, 0.9039], ["B", 0.8683, 0.3139, 0.9477], ["O", 0.2632, 0.6801, 0.885], ["Y", 0.0091, 0.9882, 0.8881], ["O", 0.6316, 0.3018, 0.7132], ["O", 0.665, 0.7963, 0.6577], ["B", 0.8759, 0.5411, 0.8416], ["O", 0.0526, 0.1053, 0.7283], ["O", 0.1479, 0.2977, 0.9639], ["Y", 0.6349, 0.8265, 0.8439], ["O", 0.342, 0.4254, 0.7757], ["O", 0.4959, 0.996, 0.6568], ["B", 0.7332, 0.717, 0.7197], ["B", 0.793, 0.7972, 0.9479], ["B", 0.6656, 0.6552, 0.666], ["Y", 0.3219, 0.9988, 0.9345], ["O", 0.8033, 0.6688, 0.6554], ["O", 0.8032, 0.286, 0.9204], ["O", 0.1767, 0.0036, 0.7003], ["B", 0.5067, 0.5274, 0.8575], ["B", 0.2299, 0.5367, 0.8885], ["O", 0.4383, 0.858, 0.8529], ["B", 0.86, 0.5577, 0.7459], ["O", 0.6812, 0.9911, 0.712], ["O", 0.9898, 0.5143, 0.8454], ["Y", 0.0743, 0.6073, 0.7918], ["O", 0.8574, 0.1358, 0.7685], ["B", 0.3817, 0.1134, 0.7558], ["O", 0.3387, 0.1679, 0.9637], ["Y", 0.586, 0.9669, 0.7563], ["O", 0.8335, 0.1814, 0.9633], ["B", 0.6338, 0.3119, 0.7451], ["O", 0.0137, 0.0324, 0.9646], ["O", 0.1217, 0.0382, 0.8347], ["Y", 0.1352, 0.3404, 0.7492], ["B", 0.1548, 0.0668, 0.7264], ["O", 0.2304, 0.7412, 0.7108], ["Y", 0.484, 0.3508, 0.6882], ["O", 0.1949, 0.5834, 0.7537], ["B", 0.8847, 0.1549, 0.8628], ["O", 0.3636, 0.6531, 0.9613], ["O", 0.5341, 0.5255, 0.6532], ["B", 0.0651, 0.1271, 0.8255], ["O", 0.1674, 0.831, 0.9622], ["O", 0.8735, 0.7857, 0.8588], ["O", 0.4778, 0.1797, 0.8455], ["O", 0.1531, 0.2513, 0.8052], ["B", 0.0764, 0.1657, 0.9486], ["O", 0.834, 0.1612, 0.6577], ["O", 0.2407, 0.0891, 0.7512], ["O", 0.7126, 0.7381, 0.8091], ["Y", 0.8785, 0.0242, 0.6929], ["B", 0.4075, 0.784, 0.8796], ["O", 0.4859, 0.3888, 0.8612], ["B", 0.1759, 0.0172, 0.6676], ["O", 0.1732, 0.3345, 0.6567], ["O", 0.5183, 0.4828, 0.9657], ["O", 0.0382, 0.0129, 0.6567], ["O", 0.9275, 0.0273, 0.8072], ["B", 0.2977, 0.3277, 0.7986], ["O", 0.337, 0.6606, 0.6564], ["Y", 0.2857, 0.954, 0.8492], ["O", 0.9837, 0.5243, 0.6583], ["B", 0.5746, 0.405, 0.9501], ["O", 0.5096, 0.9953, 0.962], ["O", 0.7934, 0.5359, 0.867], ["O", 0.6994, 0.2242, 0.7581], ["O", 0.4291, 0.7599, 0.7369], ["Y", 0.8247, 0.3351, 0.6865], ["B", 0.8233, 0.0482, 0.7944], ["Y", 0.5899, 0.5518, 0.7832], ["O", 0.6452, 0.3447, 0.9646], ["O", 0.014, 0.173, 0.8521], ["B", 0.1658, 0.3466, 0.6875], ["O", 0.9549, 0.4448, 0.9616], ["B", 0.9847, 0.4081, 0.8643], ["O", 0.9558, 0.6806, 0.7614], ["Y", 0.0295, 0.7283, 0.6938], ["O", 0.5695, 0.4143, 0.92], ["O", 0.038, 0.3219, 0.7018], ["Y", 0.6682, 0.0241, 0.9247], ["Y", 0.6347, 0.2946, 0.8899], ["O", 0.8986, 0.5271, 0.7186], ["O", 0.1964, 0.9618, 0.8921], ["O", 0.6383, 0.6183, 0.6977], ["B", 0.7693, 0.6554, 0.868], ["O", 0.2801, 0.3674, 0.7056], ["O", 0.4034, 0.3057, 0.8115], ["Y", 0.949, 0.8239, 0.8074], ["O", 0.7845, 0.0276, 0.8748], ["O", 0.4865, 0.2599, 0.7552], ["B", 0.4482, 0.2844, 0.8391], ["O", 0.8287, 0.7061, 0.9631], ["Y", 0.4867, 0.6134, 0.9285], ["B", 0.2807, 0.6942, 0.7342], ["O", 0.6816, 0.7074, 0.7476], ["O", 0.85, 0.5721, 0.8143], ["O", 0.1422, 0.8013, 0.8159], ["O", 0.6861, 0.8275, 0.9622], ["O", 0.6316, 0.6324, 0.8748], ["O", 0.4087, 0.0064, 0.7608], ["B", 0.8327, 0.2564, 0.7679], ["O", 0.7211, 0.4629, 0.7572], ["O", 0.3088, 0.1497, 0.6567], ["O", 0.8172, 0.8351, 0.9191]]}, "definitions": "The barrier for holes is the channel's valence edge less the insulator's, and that for electrons is the insulator's conduction edge less the channel's. By our own rule, the glass's valence edge passes over one filled level for every 20 anions, which in oxides usually puts it 0.2 to 0.7 eV under the highest, and with nitrogen can put it further. Its conduction edge passes over up to as many empty levels that are spread over fewer than ten atoms.", "run_times": ["r²SCAN and HSE06 on the channel's crystal (8 atoms): 8 s on 16 vCPUs (Intel Xeon).", "melt, quench and vibrations of the glass with PET-MAD, 6 runs (120 atoms): 2,183 to 2,695 s each on 4 vCPUs (AMD EPYC).", "r²SCAN relaxation of the glass in the DFT code, 6 runs (120 atoms): 312 to 987 s each on 16 vCPUs (Intel Xeon).", "levels of the glass in the DFT code, once with HSE06 and twice with dielectric-dependent PBE0, 6 runs (120 atoms): 339 to 738 s each on 16 vCPUs (Intel Xeon).", "melt and quench of the insulator on the channel with PET-MAD, 10 runs (285 atoms): 824 to 1,957 s each on 16 vCPUs (AMD EPYC, Intel Xeon).", "r²SCAN relaxation of the stack in the DFT code, 10 runs (381 atoms): 216 to 492 s each on 16 vCPUs (Intel Xeon)."]}